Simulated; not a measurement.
{"material": "amorphous Al₀.₈Dy₀.₂O₁.₅ on GaN", "family": "amorphous insulators on GaN and silicon carbide", "design": {"channel": "GaN", "host": "Al", "guest": "Dy", "share": 0.2, "nitrogen": 0}, "what": "one cell of amorphous Al₀.₈Dy₀.₂O₁.₅", "formula": "Al37Dy9O69", "method": "Quenched from the melt with the learned potential PET-MAD, which also gave the vibrations, and relaxed with its cell in r²SCAN (our DFT code). The gap with vibrations is from one snapshot, so its difference from the gap at rest is noisy. A gap is at Γ. It passes over one filled level for every 20 anions, and up to as many empty ones that are spread over fewer than ten atoms. Our DFT code is version 0.2.0, and VASP is version 6.6.1, in our patched build r10. PET-MAD gives forces in two ways, as the gradient of its energy and by a quicker direct prediction, which needn't agree with it. This cell was quenched with the gradient, and the glasses in the method's own check against measurements with the direct forces. The optical permittivity is from r²SCAN in VASP.", "check_against_measurements": {"summary": "Barriers for holes were compared with 18 photoemission values from three groups, mostly of simple oxides on GaN. A change of insulator within one group's values was 0.63 eV off, against 1.03 eV for predicting no change, but among the metal oxides alone it was hardly better than predicting no change. Barriers for electrons failed the same check (1.6 eV off, no better than no change), and oxynitrides, the interface's own dipole and the other properties are unchecked.", "properties": {"barrier for holes": {"bar": "missed, with an error in a change of 0.63 eV, where 0.5 was allowed and predicting no change gives 1.03", "least_change_taken_as_resolved": "0.65 eV"}}, "failed": {"barrier for electrons": "an error in a change of 1.63 eV, against a bar of 0.50 and 1.60 for predicting no change"}}, "known_limit": "Against 12 measured cases on GaN and SiC, ten of this method's conduction edges were within about 0.8 eV, as often high as low. MgO's was about 3 eV too low, and that of an oxide of Al and Ti 1.5 eV too high. So a change in the barrier for electrons between insulators was no better than predicting none. Where our DFT code holds a lanthanide's 4f shell in the core, it uses pslibrary's PAW files with an added f projector. That projector was set by agreement with VASP, so a repeat in VASP isn't wholly independent.", "caveats": ["The learned potential treated Dy as Y. DFT has Dy with its 4f shell in the core, so the edges leave out any 4f levels.", "By our own rule, a cell is partly crystallised if its cations' strongest Bragg peak is over half a perfect crystal's. Glassy ones have 0.15 to 0.4 of it, and some lie between.", "The hybrid's gaps of these glasses can miss those of real films by about 2 eV either way. Silica's is 9.9 eV against a measured 8.9 (Afanas'ev and Stesmans, 2000), and MgO's barriers on GaN are 2.3 eV for holes and 0.1 for electrons, against a measured 1.2 and 2.8 (Supardan and colleagues, 2019)."], "quench_ps": 14.4, "partly_crystallised": false, "density_g_cm3": 4.255, "optical_permittivity_zz": 2.942, "gap_ev": {"r2scan": 4.343, "hse06": 5.379, "dielectric_dependent_pbe0": 6.99, "dielectric_dependent_pbe0_with_vibrations": 6.722}, "cations": {"Al": {"anions_around": 4.514, "median_bond_angstrom": 1.809}, "Dy": {"anions_around": 6.444, "median_bond_angstrom": 2.297}}, "largest_force_left_ev_angstrom": 0.041, "structure_from_learned_potential": {"lattice_angstrom": [[11.184, 0.0, 0.0], [0.0, 11.184, 0.0], [0.0, 0.0, 11.184]], "sites_fractional": [["Al", 0.0326, 0.5493, 0.5958], ["O", 0.9451, 0.0398, 0.9633], ["O", 0.053, 0.6905, 0.6485], ["O", 0.1204, 0.8095, 0.9515], ["O", 0.6697, 0.3548, 0.1796], ["O", 0.0249, 0.8995, 0.7287], ["Al", 0.394, 0.7033, 0.7899], ["Al", 0.5696, 0.4353, 0.0729], ["O", 0.2074, 0.537, 0.1099], ["Al", 0.7942, 0.043, 0.3428], ["O", 0.003, 0.3747, 0.1976], ["O", 0.1919, 0.2987, 0.065], ["Al", 0.6145, 0.9759, 0.5817], ["Dy", 0.0301, 0.8497, 0.5347], ["Dy", 0.1011, 0.7219, 0.1419], ["O", 0.6139, 0.1086, 0.107], ["O", 0.0923, 0.5855, 0.8465], ["Dy", 0.3169, 0.8881, 0.9798], ["O", 0.502, 0.9393, 0.7268], ["O", 0.866, 0.7497, 0.4578], ["Al", 0.6042, 0.8266, 0.8034], ["Al", 0.7025, 0.2934, 0.8747], ["O", 0.7369, 0.6261, 0.0817], ["O", 0.9671, 0.5681, 0.0679], ["Al", 0.7246, 0.2158, 0.1302], ["Al", 0.6015, 0.9736, 0.022], ["O", 0.4117, 0.1588, 0.4269], ["O", 0.4606, 0.029, 0.9641], ["O", 0.0759, 0.9205, 0.1521], ["O", 0.6318, 0.4255, 0.928], ["O", 0.6759, 0.9469, 0.8903], ["O", 0.8398, 0.5249, 0.8545], ["O", 0.2215, 0.244, 0.5188], ["O", 0.1604, 0.4722, 0.5417], ["Al", 0.5085, 0.0919, 0.7914], ["Al", 0.1405, 0.3305, 0.6383], ["O", 0.6806, 0.6973, 0.8845], ["O", 0.913, 0.5058, 0.5039], ["O", 0.0925, 0.1976, 0.72], ["Al", 0.3603, 0.3055, 0.445], ["Al", 0.0922, 0.9851, 0.2967], ["O", 0.7497, 0.3269, 0.7135], ["Al", 0.3156, 0.3008, 0.1583], ["O", 0.2968, 0.8316, 0.7862], ["O", 0.3627, 0.633, 0.4462], ["O", 0.5523, 0.8578, 0.4965], ["Al", 0.8272, 0.6512, 0.9466], ["Al", 0.0675, 0.9527, 0.9987], ["O", 0.567, 0.2057, 0.8863], ["O", 0.9927, 0.4239, 0.6933], ["Al", 0.3882, 0.0814, 0.2933], ["Al", 0.6334, 0.7402, 0.5788], ["Al", 0.9994, 0.136, 0.6114], ["Al", 0.0492, 0.7547, 0.8082], ["O", 0.9345, 0.96, 0.3581], ["Al", 0.3444, 0.9538, 0.703], ["O", 0.819, 0.1541, 0.235], ["O", 0.7392, 0.3251, 0.4817], ["Al", 0.7227, 0.1899, 0.5883], ["Al", 0.6818, 0.4034, 0.3389], ["Al", 0.8661, 0.3741, 0.5847], ["O", 0.5343, 0.6977, 0.7054], ["Al", 0.8619, 0.8228, 0.3221], ["O", 0.466, 0.9518, 0.2805], ["O", 0.4972, 0.7221, 0.2856], ["O", 0.6341, 0.637, 0.4552], ["O", 0.5991, 0.1211, 0.6589], ["O", 0.786, 0.5244, 0.316], ["O", 0.6032, 0.8413, 0.1046], ["O", 0.1377, 0.8248, 0.3648], ["O", 0.7049, 0.8654, 0.6693], ["O", 0.3386, 0.5965, 0.9057], ["O", 0.4055, 0.4108, 0.546], ["O", 0.7112, 0.0703, 0.474], ["O", 0.3484, 0.1033, 0.7632], ["O", 0.8526, 0.1089, 0.6592], ["Al", 0.9821, 0.4678, 0.8466], ["O", 0.4829, 0.7779, 0.9157], ["Dy", 0.3443, 0.8261, 0.3896], ["Al", 0.581, 0.8498, 0.2646], ["Dy", 0.9839, 0.1991, 0.0889], ["O", 0.2283, 0.3819, 0.7656], ["O", 0.7277, 0.9018, 0.2951], ["Dy", 0.0838, 0.3047, 0.3558], ["Dy", 0.664, 0.5361, 0.7616], ["O", 0.0256, 0.3578, 0.9459], ["O", 0.9164, 0.7213, 0.2231], ["O", 0.1913, 0.0442, 0.9701], ["O", 0.4455, 0.3348, 0.0656], ["O", 0.2475, 0.0245, 0.3397], ["O", 0.304, 0.9511, 0.5552], ["O", 0.533, 0.4489, 0.3371], ["O", 0.2824, 0.3387, 0.3067], ["Al", 0.8515, 0.5835, 0.1827], ["Al", 0.0845, 0.4386, 0.0764], ["O", 0.3067, 0.6078, 0.6904], ["O", 0.7949, 0.242, 0.9928], ["Dy", 0.2079, 0.2104, 0.8721], ["O", 0.0867, 0.0454, 0.5181], ["Al", 0.2434, 0.0837, 0.4916], ["O", 0.4995, 0.579, 0.0801], ["Al", 0.3128, 0.5326, 0.554], ["Al", 0.4849, 0.1753, 0.035], ["Al", 0.3408, 0.6098, 0.0642], ["Al", 0.5037, 0.5964, 0.377], ["O", 0.9064, 0.769, 0.883], ["O", 0.9783, 0.2722, 0.5272], ["O", 0.3019, 0.7524, 0.1192], ["O", 0.7535, 0.627, 0.6263], ["Al", 0.7942, 0.608, 0.4685], ["Dy", 0.856, 0.9585, 0.8047], ["O", 0.3773, 0.1533, 0.1571], ["Al", 0.2351, 0.5305, 0.8083], ["Al", 0.595, 0.7011, 0.0257], ["O", 0.0656, 0.1423, 0.2604]]}, "structure_after_r2scan": {"lattice_angstrom": [[11.461, 0.03, 0.223], [0.03, 11.267, -0.09], [0.223, -0.09, 10.777]], "sites_fractional": [["Al", 0.032, 0.5473, 0.6013], ["O", 0.9454, 0.0349, 0.9706], ["O", 0.0482, 0.6923, 0.6437], ["O", 0.1221, 0.808, 0.9437], ["O", 0.6879, 0.3437, 0.1818], ["O", 0.018, 0.9007, 0.7303], ["Al", 0.3946, 0.7055, 0.7877], ["Al", 0.571, 0.4406, 0.1083], ["O", 0.206, 0.5435, 0.1149], ["Al", 0.8032, 0.0425, 0.3365], ["O", 0.0105, 0.3727, 0.203], ["O", 0.2073, 0.3101, 0.056], ["Al", 0.6291, 0.9755, 0.5809], ["Dy", 0.0189, 0.8484, 0.5304], ["Dy", 0.0973, 0.7208, 0.1384], ["O", 0.6077, 0.109, 0.1148], ["O", 0.0901, 0.5885, 0.8432], ["Dy", 0.314, 0.8937, 0.9841], ["O", 0.5078, 0.9396, 0.7152], ["O", 0.8554, 0.7488, 0.455], ["Al", 0.6001, 0.8287, 0.8043], ["Al", 0.6968, 0.2949, 0.8786], ["O", 0.7353, 0.6287, 0.0873], ["O", 0.9729, 0.5568, 0.0618], ["Al", 0.7258, 0.2042, 0.1253], ["Al", 0.5922, 0.9717, 0.0313], ["O", 0.3946, 0.1517, 0.4289], ["O", 0.4607, 0.0309, 0.9641], ["O", 0.0848, 0.9181, 0.1467], ["O", 0.6349, 0.4264, 0.9455], ["O", 0.6678, 0.9507, 0.891], ["O", 0.8363, 0.5324, 0.8558], ["O", 0.2122, 0.2388, 0.5285], ["O", 0.1594, 0.4707, 0.5426], ["Al", 0.5114, 0.0899, 0.7941], ["Al", 0.1303, 0.3331, 0.6496], ["O", 0.673, 0.7029, 0.8879], ["O", 0.9178, 0.5048, 0.5065], ["O", 0.088, 0.198, 0.7305], ["Al", 0.3437, 0.2963, 0.4521], ["Al", 0.0885, 0.9875, 0.2935], ["O", 0.7501, 0.3274, 0.7152], ["Al", 0.3174, 0.301, 0.1599], ["O", 0.3074, 0.8373, 0.7855], ["O", 0.3602, 0.6277, 0.4292], ["O", 0.5871, 0.8595, 0.4763], ["Al", 0.8128, 0.663, 0.9426], ["Al", 0.0692, 0.9523, 0.991], ["O", 0.5621, 0.2106, 0.8883], ["O", 0.9913, 0.4251, 0.7032], ["Al", 0.3795, 0.0751, 0.2894], ["Al", 0.6443, 0.7372, 0.5748], ["Al", 0.9983, 0.1345, 0.6201], ["Al", 0.0433, 0.7556, 0.8066], ["O", 0.935, 0.956, 0.3556], ["Al", 0.3539, 0.9537, 0.693], ["O", 0.8263, 0.1472, 0.2225], ["O", 0.7422, 0.3305, 0.4798], ["Al", 0.7303, 0.1918, 0.5919], ["Al", 0.6926, 0.4055, 0.3358], ["Al", 0.8664, 0.3775, 0.5918], ["O", 0.5358, 0.6997, 0.7027], ["Al", 0.8579, 0.8231, 0.3159], ["O", 0.4604, 0.9494, 0.2798], ["O", 0.5052, 0.7273, 0.2846], ["O", 0.6339, 0.6231, 0.4562], ["O", 0.6088, 0.1204, 0.6625], ["O", 0.797, 0.522, 0.3143], ["O", 0.6044, 0.8447, 0.1149], ["O", 0.1283, 0.8148, 0.357], ["O", 0.708, 0.8615, 0.6695], ["O", 0.3326, 0.6046, 0.9066], ["O", 0.4037, 0.4112, 0.5302], ["O", 0.7218, 0.0743, 0.4727], ["O", 0.3573, 0.103, 0.757], ["O", 0.8529, 0.1056, 0.666], ["Al", 0.9772, 0.4773, 0.8685], ["O", 0.4788, 0.7825, 0.9218], ["Dy", 0.3258, 0.8123, 0.3523], ["Al", 0.5848, 0.8585, 0.2948], ["Dy", 0.9785, 0.2016, 0.0843], ["O", 0.2271, 0.3859, 0.7666], ["O", 0.7344, 0.9087, 0.2861], ["Dy", 0.0822, 0.301, 0.3605], ["Dy", 0.6593, 0.5367, 0.7718], ["O", 0.0278, 0.3559, 0.9501], ["O", 0.9154, 0.7217, 0.2128], ["O", 0.1886, 0.0448, 0.9609], ["O", 0.4561, 0.3344, 0.0881], ["O", 0.2401, 0.0177, 0.3311], ["O", 0.3028, 0.944, 0.5462], ["O", 0.5531, 0.4683, 0.2915], ["O", 0.2755, 0.3364, 0.312], ["Al", 0.8549, 0.5827, 0.1749], ["Al", 0.0946, 0.4352, 0.0802], ["O", 0.309, 0.6093, 0.685], ["O", 0.7927, 0.2282, 0.9798], ["Dy", 0.2189, 0.2103, 0.8682], ["O", 0.0836, 0.0421, 0.5173], ["Al", 0.2383, 0.076, 0.4921], ["O", 0.4934, 0.5821, 0.08], ["Al", 0.3094, 0.5312, 0.5436], ["Al", 0.4877, 0.1794, 0.0399], ["Al", 0.3401, 0.6137, 0.0702], ["Al", 0.5083, 0.6, 0.3695], ["O", 0.9032, 0.7732, 0.8894], ["O", 0.9722, 0.2686, 0.5349], ["O", 0.2995, 0.7566, 0.1356], ["O", 0.7531, 0.6224, 0.629], ["Al", 0.7991, 0.6017, 0.4672], ["Dy", 0.8511, 0.9626, 0.8153], ["O", 0.3677, 0.1504, 0.1521], ["Al", 0.2329, 0.5358, 0.808], ["Al", 0.5881, 0.7054, 0.0402], ["O", 0.0627, 0.1414, 0.2567]]}, "run_times": ["r²SCAN and HSE06 on the channel's crystal in our DFT code (4 atoms): 11 s on 16 vCPUs (Intel Xeon).", "melt and quench of the insulator on the channel with PET-MAD, 10 runs (302 atoms): 867 to 1,705 s each on 16 vCPUs (AMD EPYC, Intel Xeon).", "r²SCAN relaxation of the stack in our DFT code, 10 runs (392 atoms): 361 to 684 s each on 16 vCPUs (AMD EPYC, Intel Xeon).", "melt, quench and vibrations of the glass with PET-MAD, on its energy's gradient, 6 runs (115 atoms): 3,983 to 4,101 s each on 4 vCPUs (AMD EPYC).", "r²SCAN relaxation of the glass in our DFT code, 6 runs (115 atoms): 103 to 271 s each on 16 vCPUs (AMD EPYC, Intel Xeon).", "levels of the glass in our DFT code, once with HSE06 and twice with dielectric-dependent PBE0, 6 runs (115 atoms): 166 to 311 s each on 16 vCPUs (AMD EPYC, Intel Xeon)."]}